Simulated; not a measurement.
{"formula": "BaPdCl5", "space_group": "Immm", "property": "effective masses", "method": {"name": "r²SCAN+rVV10 without spin–orbit coupling or phonons, as the bare bands' conductivity masses, averaged over each edge's carriers at 300 K", "program": "The DFT code and BoltzTraP2 26.3.1", "known_error": "We have no test on magnets, whose masses depend strongly on the functional."}, "notes": ["The layers lie in the ab plane.", "A carrier's mass is the harmonic mean over directions.", "The distance to the next band is the least at one k-point, among the states within 0.1 eV of the edge.", "The moments are held in their order, which a real crystal may have lost at 300 K. Another order, even of nearly the same energy, can halve or double a heavy mass.", "The remaining notes are on the crystal's structure and ground state.", "r²SCAN+rVV10 can choose the wrong magnetic order, or give one to a crystal that really has none."], "caution": "Some of these results are doubtful; see the notes after them.", "values": {"electron_mass_mₑ": 0.14, "electron_masses_by_direction_mₑ": {"along a": 0.045, "along b": 5.9, "along c": 26}, "electron_mass_within_layers_mₑ": 0.09, "electron_density_of_states_mass_mₑ": 2.2, "effective_density_of_conduction_states_at_300_K_per_cm3": 8.2e+19, "distance_to_the_next_conduction_band_of_its_spin_eV": 0.34, "hole_mass_mₑ": 0.12, "hole_masses_by_direction_mₑ": {"along a": 0.04, "along b": 7.1, "along c": 31}, "hole_mass_within_layers_mₑ": 0.079, "hole_density_of_states_mass_mₑ": 2.6, "effective_density_of_valence_states_at_300_K_per_cm3": 1e+20, "distance_to_the_next_valence_band_of_its_spin_eV": 1.04}, "structure": {"cell": {"a": 4.976, "b": 6.604, "c": 10.983}, "sites": [["Ba", "2a", 0, 0, 0], ["Pd", "2c", 0.5, 0.5, 0], ["Cl", "2d", 0.5, 0, 0.5], ["Cl", "8l", 0, 0.255, 0.3549]], "relaxed_in": "r²SCAN+rVV10", "starting_structure": "a calculated one from the Open Quantum Materials Database"}, "ground_state": {"method": "r²SCAN+rVV10", "program": "dft", "energy_above_hull_meV_per_atom": 17, "magnetic_order": "antiferromagnetic"}, "notes_on_the_results": {"notes": ["The gap of these bands, 0.30 eV, is well under HSE06's, 1.07, so a light band's mass is probably too light.", "The magnetic cell is twice as large as the crystal's primitive cell. That folds the bands, so the next band can be the same one, brought from another wavevector.", "The interpolation failed our checks on a uniform k-mesh of 180 points, so these masses are from one of 432, with any finer points near the band edges.", "A check of the slopes at some points suggests that the interpolation makes the electrons about 11% too heavy.", "The remaining notes are on the crystal's structure and ground state.", "In r²SCAN+rVV10, a gap as narrow as this crystal's is often half the real one, or less."]}, "run_times": {"this_property": ["r²SCAN+rVV10 single point with band energies, 17 runs (14 atoms, 288 k-points, spin-polarised): from 28 s (bands at 1 k-point) to 2.3 min (bands at 264 k-points) on 16 vCPUs, summing to 19 min.", "BoltzTraP2, band interpolation and Boltzmann transport (14 atoms, 6 bands, 656 irreducible k-points): 24 s on 4 vCPUs (AMD EPYC).", "BoltzTraP2, band interpolation and Boltzmann transport (14 atoms, 6 bands, 2,298 irreducible k-points): 2.6 min on 32 vCPUs (AMD EPYC).", "Together these used 6.6 vCPU-hours."]}}